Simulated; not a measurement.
{"formula": "HoOs2", "space_group": "P6_3/mmc", "property": "orbital make-up of the electronic states", "method": {"name": "r²SCAN, with Löwdin's projections of the states", "program": "our DFT code", "known_error": "In our tests on 61 crystals, our DFT code and VASP agreed within 0.05 eV on a centre and 1 point on a share nine times in ten, but another choice of orbitals often changes a share by 10 to 60% of itself, and typically moves a centre by 0.1 eV, or by 0.3 for an early metal's d and 0.7 for a metal's p."}, "notes": ["Our DFT code projects the states on free atoms' orbitals, made orthogonal by Löwdin's method, and our own script averages over energy, so counts and shares are approximate.", "A shell's centre is the mean energy of the middle 80% of its filled states, over all its element's atoms, and its marks are the means around their 10% and 90% points. Its count includes its share of the bonds, so a formally empty shell has one too.", "Energies are from the Fermi level, and states are counted down to −12 eV, or −17 for Ho 5d. A shell may have gaps between its marks, so its centre is a mean and needn't be a level. Weight in a distant band can pull a mark far out, and the centre too.", "Densities of states are of both spins, and are converged to about 5%, except beside narrow peaks and in dips. Those at the Fermi level are averaged over about 0.1 eV, so beside a steep edge they take in its tail.", "The rest of the states lies in shells that aren't named, such as most elements' outer s, or in no orbital, as between the atoms. Most metals' empty p shells aren't projected on, so their neighbours' counts and shares take in part of that weight.", "The d shell of Ho is wide enough to take in part of the neighbours' states, so its weight in the filled states and at the Fermi level can be too high.", "These states are calculated without spin–orbit coupling, which would split Os 5d.", "The remaining notes are on the crystal's structure and ground state.", "Ho is calculated as trivalent, with its 4f electrons held in the core, so their moment and levels are left out. Its PAW file is pslibrary's, regenerated with an added f projector that was set by agreement with VASP.", "The ground state's values with spin–orbit coupling are our DFT code's without it, plus the changes that VASP finds in r²SCAN, since our DFT code can't add it with our PAW files that hold 4f electrons in the core."], "caution": "The crystal's structure or ground state is in some doubt; see the notes after the results.", "values": {"filled_shells": {"Ho 5d": {"electrons_per_atom": 2.2, "centre_eV": -2.76, "lower_mark_eV": -5.4, "upper_mark_eV": -0.6}, "Os 5d": {"electrons_per_atom": 6.9, "centre_eV": -3.06, "lower_mark_eV": -5.3, "upper_mark_eV": -0.7}}, "states_at_the_fermi_level_per_eV_per_atom": 1.01, "mean_states_per_eV_per_atom_in_ranges_from_the_fermi_level": {"−1.5 to 0 eV": 0.83, "−0.3 to 0 eV": 0.9, "0 to 0.3 eV": 0.83, "0 to 1.5 eV": 0.75}, "shares_at_the_fermi_level_percent": {"Os 5d": 79, "Ho 5d": 14, "the rest": 7}, "states_at_the_fermi_level_per_eV_per_atom_of_its_element": {"Ho 5d": 0.41, "Os 5d": 1.2}}, "structure": {"cell": {"a": 5.255, "c": 8.858}, "sites": [["Ho", "4f", "1/3", "2/3", 0.0656], ["Os", "2a", 0, 0, 0], ["Os", "6h", 0.8285, 0.657, 0.25]], "relaxed_in": "r²SCAN", "starting_structure": "a calculated one from the Materials Project"}, "ground_state": {"method": "r²SCAN", "program": "our DFT code", "energy_above_hull_meV_per_atom": 0, "magnetic_order_without_4f_moments": "none"}, "notes_on_the_results": {"notes": ["Within 1.5 eV of the Fermi level the density of states, per eV and atom and averaged over about 0.1 eV, is highest (1.57) at +1.45 eV. Within 1.5 eV of the Fermi level it is lowest (0.31) at +0.95 eV.", "The remaining notes are on the crystal's structure and ground state.", "Learned potentials relaxed some other structures of this formula and put them higher, and DFT didn't calculate them, so one may still be lower."]}, "run_times": {"this_property": ["Our DFT code, r²SCAN single point with density of states (12 atoms, 256 k-points, 1,800-point k-mesh for the density of states): 19 s on 16 vCPUs (AMD EPYC)."]}}